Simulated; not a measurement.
{"formula": "MgAgAu4Al2", "space_group": "R-3m", "property": "electric field gradients and quadrupole couplings", "method": {"name": "r²SCAN", "program": "dft", "known_error": "These runs use's own PAW data, which differ from the ground state's."}, "notes": ["The gradients are for atoms at rest. Vzz is the tensor's principal value of largest size. A coupling is the size of eQVzz/h, for the isotope's tabulated quadrupole moment Q (Stone, IAEA, INDC(NDS)-0833, 2021). A site's number counts its element's sites in the structure's order.", "Spin–orbit coupling is left out, which can move the gradients at and beside Au. In our tests it moved some heavy elements' by next to nothing, and Bi's in Bi₂Se₃ by over half."], "caution": "Some of these results are doubtful; see the notes after them.", "structure": {"cell": {"a": 4.543, "c": 22.362}, "sites": [["Mg", "3a", 0, 0, 0], ["Ag", "3b", 0, 0, 0.5], ["Au", "6c", 0, 0, 0.121], ["Au", "6c", 0, 0, 0.3712], ["Al", "6c", 0, 0, 0.248]], "relaxed_in": "r²SCAN", "starting_structure": "a calculated one from the Alexandria database"}, "values": {"sites": {"Mg": {"Vzz_1e21_V_per_m2": -0.23, "asymmetry": 0.0, "isotope": "25Mg", "quadrupole_coupling_size_MHz": 1.08, "highest_NQR_line_MHz": 0.325}, "Ag": {"Vzz_1e21_V_per_m2": 0.7, "asymmetry": 0.0}, "Au1": {"Vzz_1e21_V_per_m2": 5.07, "asymmetry": 0.0, "Vzz_axis": "along c (along its bonds to Al and Mg)", "isotope": "197Au", "quadrupole_coupling_size_MHz": 67.1, "highest_NQR_line_MHz": 33.5}, "Au2": {"Vzz_1e21_V_per_m2": -3.3, "asymmetry": 0.0, "Vzz_axis": "along c (along its bonds to Ag and Al)", "isotope": "197Au", "quadrupole_coupling_size_MHz": 43.6, "highest_NQR_line_MHz": 21.8}, "Al": {"Vzz_1e21_V_per_m2": 0.14, "asymmetry": 0.0, "isotope": "27Al", "quadrupole_coupling_size_MHz": 0.488, "highest_NQR_line_MHz": 0.146}}}, "ground_state": {"method": "r²SCAN", "program": "dft", "energy_above_hull_meV_per_atom": 49, "magnetic_order": "none"}, "notes_on_the_results": {"notes": ["At Au2, a coarser mesh of k-points changes the gradient by 6%.", "By Löwdin's projections in the DFT code, Au1's d orbitals hold 9.69 electrons, and dxy + dx²−y² − (dxz + dyz)/2 − dz² is −0.02, with z along the axis of Vzz; Au2's d orbitals hold 9.72 electrons, and dxy + dx²−y² − (dxz + dyz)/2 − dz² is +0.01, with z along the axis of Vzz. These counts move charge from anions to cations, so they compare only between sites with like neighbours, and to about 0.03 electron. A positive imbalance makes Vzz more positive, but uneven p orbitals, which aren't counted, often outweigh it.", "The gradient at Au1 and Au2 is less sure than the known error says. Those of linear gold(I) were 11 to 38% too small, and those of square-planar gold(III) up to 1.9 mm/s off, most of all where the measured one is near zero.", "At Mg, Ag and Al, a coarser mesh of k-points may change the gradient by up to a quarter, or by 0.04 × 10²¹ V/m² where it is small."]}, "run_times": {"this_property": ["r²SCAN single point with electric field gradients (8 atoms, 2,916 k-points): 46 s on 4 vCPUs (Intel Xeon).", "r²SCAN single point with electric field gradients on a coarser k-mesh as a check (8 atoms, 1,372 k-points): 62 s on 4 vCPUs (Intel Xeon).", "r²SCAN single point (8 atoms, 864 k-points): 24 s on 4 vCPUs (AMD EPYC).", "Together these used 8.8 vCPU-minutes."]}}